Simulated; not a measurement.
{"formula": "NiPtTeO6", "space_group": "P4_2nm", "property": "a calculation that gave no result", "of": {"calculation": "magnetocrystalline anisotropy", "settings": {"functional": "r2SCAN", "self-consistent": false}}, "method": {"name": "magnetocrystalline anisotropy, for the crystal as relaxed in r²SCAN+U (U = 2.4 eV on Ni)", "program": "dft"}, "notes": ["The remaining notes are on the crystal's structure and ground state.", "In our tests on oxides of divalent Mn or Ni, the gap in r²SCAN with a U was mostly too narrow, by up to 1.8 eV.", "r²SCAN+U can choose the wrong magnetic order, or give one to a crystal that really has none."], "structure": {"cell": {"a": 4.589, "c": 9.258}, "sites": [["Ni", "2a", 0, 0, 0], ["Pt", "2a", 0, 0, 0.3331], ["Te", "2a", 0, 0, 0.6684], ["O", "4c", 0.1898, 0.1898, 0.5045], ["O", "4c", 0.192, 0.192, 0.8293], ["O", "4c", 0.1992, 0.1992, 0.1665]], "relaxed_in": "r²SCAN+U (U = 2.4 eV on Ni)", "starting_structure": "a calculated one from the Alexandria database"}, "ground_state": {"method": "r²SCAN+U", "program": "dft", "energy_above_hull_meV_per_atom": 0, "magnetic_order": "antiferromagnetic"}, "notes_on_the_results": {"notes": ["The anisotropy is not settled, since the spins' response to spin–orbit coupling comes out unstable. An unstable response may be the method's fault, or the calculated collinear order may be no minimum."]}, "run_times": {"this_calculation": ["r²SCAN single point with force-theorem magnetic anisotropy, stopped by an error, 3 runs (36 atoms, 45 k-points, spin-polarised): 2.2 to 3.2 min each on 16 vCPUs (AMD EPYC), summing to 8.2 min."]}}